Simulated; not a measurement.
{"formula": "C10H5FN2", "space_group": "P-1", "property": "spin–orbit splittings at the band edges", "method": {"name": "r²SCAN with spin–orbit coupling", "program": "dft", "known_error": "In our tests on 11 semiconductors with no atom heavier than tellurium, r²SCAN's split-off energies were typically 5% under the measured ones (in Carrier and Wei, arXiv:cond-mat/0403409), while its gaps are usually too narrow, and its spin splittings have had only one test against measurement (Sakano et al., arXiv:1205.3005)."}, "notes": ["The bands, and so the gap, were made self-consistent with spin–orbit coupling, with no atom moved.", "The crystal has an inversion, which with time reversal keeps every level twofold, so no band's spins are split.", "Coordinates of k are in the reciprocal axes of the conventional cell.", "The remaining notes are on the crystal's structure and ground state.", "In a crystal of molecules, the gap in r²SCAN+rVV10 was typically 35 to 45% narrower than by G₀W₀ in our tests."], "values": {"r²SCAN_gap_without_the_coupling_eV": 2.42, "r²SCAN_gap_with_the_coupling_eV": 2.43, "valence_top_at": "near k = (0.46, −0.5, 0.04)", "conduction_bottom_at": "zone-boundary point k = (0, 0.5, −0.5)", "valence_spin_splitting_meV": 0, "valence_spin_splitting_coefficient_α_eV_Å": 0, "conduction_spin_splitting_meV": 0, "conduction_spin_splitting_coefficient_α_eV_Å": 0}, "structure": {"cell": {"a": 6.818, "b": 7.029, "c": 8.896, "alpha": 104.68, "beta": 99.49, "gamma": 102.98}, "sites": [["C", "2i", 0.0053, 0.3869, 0.1728], ["C", "2i", 0.02, 0.0869, 0.7602], ["C", "2i", 0.0501, 0.7469, 0.9881], ["C", "2i", 0.0896, 0.2183, 0.9146], ["C", "2i", 0.1904, 0.0111, 0.2962], ["C", "2i", 0.1955, 0.4938, 0.2719], ["C", "2i", 0.2055, 0.6209, 0.4266], ["C", "2i", 0.2627, 0.846, 0.0525], ["C", "2i", 0.3345, 0.9792, 0.2063], ["C", "2i", 0.3896, 0.4934, 0.2345], ["H", "2i", 0.1247, 0.5938, 0.7749], ["H", "2i", 0.1247, 0.0589, 0.6833], ["H", "2i", 0.2529, 0.2971, 0.9575], ["H", "2i", 0.3708, 0.8147, 0.979], ["H", "2i", 0.4972, 0.0575, 0.2579], ["N", "2i", 0.2132, 0.727, 0.5517], ["N", "2i", 0.45, 0.5047, 0.7931], ["F", "2i", 0.2579, 0.1413, 0.445]], "relaxed_in": "r²SCAN+rVV10", "starting_structure": "a measured one from the Crystallography Open Database"}, "ground_state": {"method": "r²SCAN+rVV10", "program": "dft", "energy_above_hull_meV_per_atom": 397, "magnetic_order": "none"}, "notes_on_the_results": {"notes": ["Without the coupling, neither edge is a threefold level that lies clear of the other bands, so no split-off energy is given.", "The remaining notes are on the crystal's structure and ground state.", "Its volume ends 8% smaller than in the measured structure from which it began. The calculation leaves out thermal and zero-point expansion."]}, "run_times": {"this_property": ["r²SCAN single point, 2 runs (36 atoms): 8 s (30 k-points) and 29 s (120 k-points) on 16 vCPUs.", "r²SCAN single point with band energies, 3 runs (36 atoms, 30 k-points): from 7 s (bands at 15 k-points) to 14 s (bands at 106 k-points) on 16 vCPUs, summing to 32 s.", "r²SCAN+SOC single point with band energies (36 atoms, 30 k-points, with a search for the band edges over many further k-points): 20 s on 16 vCPUs (AMD EPYC).", "Together these used 24 vCPU-minutes."]}}